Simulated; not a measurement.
{"formula": "Ca2Al2O5", "space_group": "Ima2", "property": "large polarons", "method": {"name": "r²SCAN, by Fröhlich's model and Feynman's solution of it, from the band masses, the Born charges and the vibrations at Γ", "program": "dft", "known_error": "In our tests on six simple semiconductors and halides, the electrons' coupling lay within 20% of the value that follows from measurements in five (listed by Devreese, arXiv:cond-mat/0004497) and was half of it in CuCl (whose measured phonon we took from memory), and holes, edges of d or f bands and compounds of Pb, Bi or Po weren't tested."}, "notes": ["Masses are in electron masses, at the polar phonons' energy from each band edge, and α is the Fröhlich coupling. The model leaves out short-range forces, which can trap a carrier whatever its α.", "The remaining notes are on the crystal's structure and ground state.", "The measured crystal that matches it was made under high pressure, and may be only metastable at normal pressure.", "The gap in r²SCAN is typically 20 to 30% too narrow, by our tests."], "caution": "Some of these results are doubtful; see the notes after them.", "structure": {"cell": {"a": 14.376, "b": 5.403, "c": 5.227}, "sites": [["Ca", "8c", 0.1073, 0.0245, 0], ["Al", "4a", 0, 0, 0.4937], ["Al", "4b", 0.25, 0.5745, 0.043], ["O", "4b", 0.25, 0.6364, 0.3795], ["O", "8c", 0.0103, 0.7477, 0.2448], ["O", "8c", 0.1412, 0.0561, 0.4794]], "relaxed_in": "r²SCAN", "starting_structure": "a measured one from the Crystallography Open Database"}, "values": {"electron_frohlich_coupling": 2.16, "electron_polaron_binding_meV": 167, "electron_polaron_mass_m_e": 0.75, "hole_frohlich_coupling": 4.16, "hole_polaron_binding_meV": 335, "hole_polaron_mass_m_e": null, "mean_longitudinal_polar_phonon_meV": 75}, "ground_state": {"method": "r²SCAN", "program": "dft", "energy_above_hull_meV_per_atom": 0, "magnetic_order": "none"}, "notes_on_the_results": {"notes": ["ε∞ is 3.21 and ε₀ is 11.6, and 1/ε∞ − 1/ε₀, as a mean over directions, is 0.224. The longitudinal polar modes that screen most lie between 42 and 109 meV.", "Electrons, at Γ: the conductivity mass is 0.49, and α uses ⟨√m⟩² = 0.49. Summed over the polar modes, α is 2.16, and with a mean phonon of 75 meV the length √(ħ/2mω) is 10.1 Å. The polaron is bound by 167 meV, and its mass is 0.75.", "Holes, at Γ: the conductivity mass is 1.4, and α uses ⟨√m⟩² = 1.9. Summed over the polar modes, α is 4.16, and with a mean phonon of 76 meV the length √(ħ/2mω) is 5.2 Å. The polaron is bound by 335 meV, and its mass is 8.9. With the band's anisotropy, the coupling is taken to add to the polaron's mass as α = 5.93 would in a round band. By direction and band, the masses run from about 0.70 to 22 or more, so one mass stands for them only roughly. The polaron's mass counts as no value, since at so strong a coupling it rises steeply with any error in α, and the carrier may trap itself."]}, "run_times": {"this_property": ["r²SCAN DFPT Γ-point phonons, permittivity and Born charges with their ground state (18 atoms, 72 k-points, 288-point k-mesh for the field's response in a reduced basis): 12 min on 16 vCPUs (Intel Xeon).", "r²SCAN single point with band energies (18 atoms, 72 k-points, bands at 56 k-points): 9 s on 16 vCPUs (AMD EPYC).", "r²SCAN single point with band energies, 2 runs (18 atoms, 72 k-points, bands at 7 k-points): 11 to 12 s each on 4 vCPUs (AMD EPYC).", "Together these used 3.2 vCPU-hours."]}}